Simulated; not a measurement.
{"formula": "Gd2NBr3", "space_group": "P-1", "property": "band gap", "method": {"name": "HSE06, without phonons or spin–orbit coupling", "program": "dft", "known_error": "In our tests on ten ionic halides to which it gave 4 to 6 eV, HSE06 was 1.1 to 2.6 eV narrower than the measured band gap."}, "notes": ["HSE06 with spin–orbit coupling isn't set up here for magnets.", "Coordinates of k are in the reciprocal axes of the conventional cell.", "The remaining notes are on the crystal's structure and ground state.", "r²SCAN+rVV10 can choose the wrong magnetic order, or give one to a crystal that really has none."], "caution": "The crystal's structure or ground state is in some doubt; see the notes after the results.", "structure": {"cell": {"a": 8.231, "b": 8.338, "c": 10.264, "alpha": 107.25, "beta": 103.84, "gamma": 99.24}, "sites": [["Gd", "2i", 0.0725, 0.4182, 0.3566], ["Gd", "2i", 0.2002, 0.2571, 0.6742], ["Gd", "2i", 0.3443, 0.5789, 0.0596], ["Gd", "2i", 0.4073, 0.6601, 0.7291], ["N", "2i", 0.1529, 0.4773, 0.5934], ["N", "2i", 0.4023, 0.4721, 0.8521], ["Br", "2i", 0.035, 0.6394, 0.1731], ["Br", "2i", 0.0731, 0.0698, 0.3629], ["Br", "2i", 0.2237, 0.8167, 0.9113], ["Br", "2i", 0.2255, 0.2558, 0.1122], ["Br", "2i", 0.4291, 0.656, 0.4364], ["Br", "2i", 0.4546, 0.0547, 0.7418]], "relaxed_in": "r²SCAN+rVV10", "starting_structure": "a measured one from the Crystallography Open Database"}, "values": {"band_gap_eV": 4.26, "gap_type": "direct", "valence_top_at": "zone-boundary point k = (0.5, 0.5, −0.5)", "conduction_bottom_at": "zone-boundary point k = (0.5, 0.5, −0.5)", "least_direct_gap_eV": 4.26, "band_gap_with_spin_orbit_eV": null}, "ground_state": {"method": "r²SCAN+rVV10", "program": "dft", "energy_above_hull_meV_per_atom": 0, "band_gap_eV": 3.25, "magnetic_order": "ferrimagnetic", "kind_of_order_is_decided_in_this_method": false}, "notes_on_the_results": {"notes": ["Both edges belong to the spin of the negative moments.", "The valence bands are as high at the zone-boundary point k = (0, 0.5, 0), to within 0.01 eV.", "The remaining notes are on the crystal's structure and ground state.", "The magnetic order is undecided, since the lowest states are too close to rank with confidence. Its opposed Gd moments are equal, as in an antiferromagnet, and it counts as ferrimagnetic only because no symmetry relates their sites."]}, "run_times": {"this_property": ["HSE06 single point with band energies (24 atoms, 12 k-points, bands at 7 k-points, spin-polarised): 89 s on 32 vCPUs (AMD EPYC)."]}}